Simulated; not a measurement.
{"formula": "Zr5Al3C", "space_group": "P6_3/mcm", "property": "Raman spectrum", "method": {"name": "harmonic modes at Γ, from force constants by perturbation theory in r²SCAN", "program": "The DFT code, with our own scripts for the modes and their symmetries", "known_error": "In our tests on 8 metals, half of 23 measured Raman lines were met within 2.1%, but three were 13 to 15% off."}, "notes": ["The lines' areas aren't calculated.", "The k-points can move a metal's low modes far: in our tests a denser mesh raised one by half in one metal, and made a large imaginary one real in another."], "caution": "Some of these results are doubtful; see the notes after them.", "values": {"lines_allowed_by_symmetry": 10, "strongest_line_cm-1": null, "strongest_line_percent_of_area": null, "strongest_line_efficiency_1e-9_per_cm_per_sr": null, "total_efficiency_1e-9_per_cm_per_sr": null, "lines": [{"frequency_cm-1": 51, "symmetry": "E1g", "kinetic_energy_and_motion": "Zr 66%, Al 34%"}, {"frequency_cm-1": 121, "symmetry": "E2g", "kinetic_energy_and_motion": "Zr 87%"}, {"frequency_cm-1": 143, "symmetry": "E1g", "kinetic_energy_and_motion": "Zr 99%"}, {"frequency_cm-1": 167, "symmetry": "E2g", "kinetic_energy_and_motion": "Zr 97%"}, {"frequency_cm-1": 171, "symmetry": "E2g", "kinetic_energy_and_motion": "Zr 91%"}, {"frequency_cm-1": 222, "symmetry": "A1g", "kinetic_energy_and_motion": "Zr 87%"}, {"frequency_cm-1": 227, "symmetry": "E1g", "kinetic_energy_and_motion": "Al 65%, Zr 35%"}, {"frequency_cm-1": 271, "symmetry": "A1g", "kinetic_energy_and_motion": "Al 87%"}, {"frequency_cm-1": 291, "symmetry": "E2g", "kinetic_energy_and_motion": "Al 79%, Zr 21%"}, {"frequency_cm-1": 311, "symmetry": "E2g", "kinetic_energy_and_motion": "Al 96%"}], "optical_modes_by_where_symmetry_allows_them": {"Raman": "2A1g + 3E1g + 5E2g", "infrared": "3A2u + 5E1u", "neither Raman nor infrared": "3A2g + B1g + 4B1u + 2B2g + 2B2u + 4E2u"}}, "structure": {"cell": {"a": 8.317, "c": 5.628}, "sites": [["Zr", "4d", "1/3", "2/3", 0], ["Zr", "6g", 0.223, 0, 0.25], ["Al", "6g", 0.5992, 0, 0.25], ["C", "2b", 0, 0, 0]], "relaxed_in": "r²SCAN", "starting_structure": "a calculated one from the Materials Project"}, "ground_state": {"method": "r²SCAN", "program": "dft", "energy_above_hull_meV_per_atom": 61, "magnetic_order": "none"}, "notes_on_the_results": {"notes": ["In frozen waves, with the same functional and other k-points, the mode nearest to the one at 51 cm⁻¹ lies at 23, so that frequency is doubtful.", "In r²SCAN the crystal has no gap, so any laser would be in resonance.", "Its harmonic spectrum, by frozen waves, leaves it unsettled whether any mode is imaginary. The lowest came out at 7i cm⁻¹ at L."]}, "run_times": {"this_property": ["r²SCAN DFPT Γ-point phonons with their ground state (18 atoms, 324 k-points): 24 min on 16 vCPUs (AMD EPYC)."]}}